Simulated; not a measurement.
{"material": "amorphous SiO₂/largely crystalline HfO₂ with an oxide layer of 75% Mo and 25% Ge", "family": "dipole layers between amorphous silica and largely crystalline hafnia", "design": {"dopant": "Ge", "codopant": "Mo", "share": 75}, "added_cations_1e14_per_cm2": {"Ge": 1.81, "Mo": 5.44}, "method": "Learned potentials made this structure. NEP89 quenched the two films, and PET-MAD relaxed them, and then, with every mass set to 25 u, melted the middle of the stack at 5000 K, held it at 3200 K for 4.5 ps, cooled it to 1400 K in 9 ps and then to 100 K, and relaxed it. r²SCAN at 500 eV (PAW, Γ point, dipole correction) then relaxed it for up to 12 steps, towards 0.12 eV/Å. Atoms tagged 0 stayed where the potentials put them, and those tagged 2 moved as one body. The undoped stacks' and crystalline oxides' values were calculated beforehand in the DFT code, with the same PAW files. A threshold shift is the vacuum step of a blank, which is the same stack with a layer of HfO₂, less this stack's.", "check_against_measurements": "This method missed its check: for six elements, differences between mean shifts were 0.32 V off, where 0.25 was allowed and predicting no change gives 0.44. That supports a large change's direction, and not its size. The other quantities are unchecked. No measured shift was compared for Ge. No measured shift was compared for Mo.", "limits": "There is no silicon channel, gate metal or fixed charge, and the layer was put at the interface by hand. The potentials have no explicit long-range electrostatics. PET-MAD's energies favour large dipoles more than r²SCAN's do, so it probably exaggerates differences between layers. The slab's free faces can set its gap. The melt's height is fixed by an assumed volume for each oxide, which the added thickness mostly repeats.", "note": "This is one small glass. Its step scatters from glass to glass by 0.6 to 1.2 V, depending on the layer, so only the mean of many is a prediction. A state's shares are as the DFT code divides it among the atoms, and another division would give other shares.", "zero_of_the_shifts": "The blank only adds HfO₂ to HfO₂, which should shift nothing, yet its vacuum step lies 0.26 ± 0.05 V from that of the stack with no layer, for an unknown cause. So the zero of these shifts is unsure by about that much, and those from the blank were mostly more negative than the measured ones. This layer's mean shift is negative from the blank and positive from the stack with no layer, so the calculation doesn't show which way it moves a threshold.", "threshold_shift_of_all_cells_V": {"mean": -0.179, "standard_error": 0.084, "cells": 123, "mean_from_the_stack_with_no_layer": 0.086}, "r2SCAN": {"vacuum_step_hafnia_less_silica_eV": -2.511, "slab_gap_eV": 1.018, "highest_filled_state_shares": {"Si": 0.05, "O": 0.95, "Hf": 0.0, "Mo": 0.0, "Ge": 0.0}, "lowest_empty_state_shares": {"Si": 0.0, "O": 0.38, "Hf": 0.03, "Mo": 0.58, "Ge": 0.0}, "threshold_shift_V": 1.092, "largest_force_left_eV_per_angstrom": 0.098, "dopants": {"Ge": {"effective_coordination_number": 3.94, "oxygen_bond_angstrom": 1.757, "share_of_its_oxygens_on_Si": 0.62, "share_of_its_oxygens_on_Hf": 0.25}, "Mo": {"effective_coordination_number": 4.07, "oxygen_bond_angstrom": 1.803, "share_of_its_oxygens_on_Si": 0.12, "share_of_its_oxygens_on_Hf": 0.65}}, "Si_O_Si_bridges": 44, "oxygens_on_one_Si": 9, "O_O_bonds": 0}, "structure_from_the_learned_potentials": {"cell_angstrom": [10.5, 10.5, 30.0], "elements": "Si O O Si Si Si Si O O Si Si O Si O O O O O O Si O O Si O O O O Si O Si O Si O O O O O O Si O O O Si O Si O Si Si O Si O Si Si O O Si O O O O O O O Si O Si O O O O O O O O O Hf Hf Hf O O O Hf O Hf O Hf O Hf Hf Hf O O O Hf O O Hf Hf O O Hf Hf O O O Hf O O Hf O O Hf O O O O O Hf Hf O O Hf O O Hf O O Hf Hf O O O O O O O O O O O Hf O O O Mo O O O O O Mo Mo O O O O O O Ge Ge O O Mo O O O Mo Mo O O O O O O", "tags": "000110000011010101110110011001011111011101001111100011011110010010101010121212222212222122112112112121211122111211212122112212222111211211211122111111111111111111111111111111", "positions_angstrom": [[0.76, 0.581, 5.864], [4.452, 4.374, 8.03], [8.65, 3.185, 6.753], [4.502, 4.696, 11.613], [9.845, 4.654, 10.542], [4.683, 7.5, 6.564], [5.706, 1.906, 5.957], [0.191, 9.733, 6.571], [2.17, 0.05, 5.212], [8.631, 1.666, 6.164], [6.397, 6.87, 10.648], [4.859, 7.402, 10.389], [9.533, 9.768, 7.713], [9.613, 3.051, 14.217], [4.379, 6.017, 5.951], [0.944, 4.725, 10.877], [1.183, 1.844, 6.789], [10.474, 0.643, 11.633], [9.138, 3.585, 11.575], [5.722, 2.664, 13.706], [5.341, 3.475, 5.692], [5.774, 10.162, 9.149], [7.639, 6.516, 13.543], [3.704, 10.429, 7.467], [3.813, 7.754, 7.92], [3.174, 9.194, 10.287], [9.266, 6.127, 10.995], [9.352, 4.511, 7.357], [2.787, 3.875, 6.053], [1.936, 5.967, 11.263], [4.206, 8.718, 5.573], [8.535, 3.504, 13.093], [10.145, 10.081, 9.179], [8.0, 4.946, 13.562], [4.828, 3.58, 12.761], [5.468, 10.452, 11.616], [7.197, 1.58, 5.414], [7.079, 8.449, 10.603], [3.59, 3.357, 9.054], [6.71, 6.935, 12.342], [8.646, 0.603, 7.407], [3.617, 3.947, 10.51], [1.56, 3.396, 7.001], [2.054, 3.38, 8.546], [3.574, 7.749, 9.537], [3.284, 5.688, 12.158], [9.899, 7.305, 11.926], [1.014, 0.303, 12.834], [9.668, 8.714, 11.248], [7.62, 7.162, 7.712], [9.89, 1.242, 5.171], [4.726, 0.668, 8.497], [6.608, 9.94, 10.532], [1.026, 1.304, 14.092], [8.622, 8.436, 7.709], [9.539, 10.203, 10.677], [7.099, 6.568, 9.141], [3.958, 1.776, 9.378], [5.85, 5.232, 10.935], [9.582, 4.357, 8.953], [0.354, 4.46, 6.722], [9.108, 7.324, 13.398], [4.675, 0.869, 5.237], [4.265, 4.461, 6.406], [8.007, 0.286, 10.67], [3.661, 10.243, 5.842], [2.367, 6.712, 9.868], [8.454, 5.859, 7.128], [0.979, 6.989, 12.113], [5.608, 1.663, 7.574], [7.235, 2.504, 13.178], [6.298, 7.531, 6.825], [2.769, 5.422, 20.932], [6.632, 1.744, 24.827], [3.34, 2.803, 16.882], [5.194, 1.742, 23.301], [6.155, 1.748, 19.542], [10.449, 5.238, 23.297], [6.306, 10.491, 23.014], [9.077, 5.236, 24.765], [3.78, 6.998, 22.822], [10.444, 1.742, 23.298], [8.384, 3.071, 16.609], [5.191, 8.744, 23.307], [3.778, 10.496, 22.819], [7.779, 10.491, 24.399], [9.038, 3.482, 22.814], [3.154, 7.442, 20.783], [7.782, 6.99, 24.399], [7.782, 3.487, 24.397], [9.132, 0.51, 15.611], [5.652, 6.687, 18.979], [3.82, 8.748, 24.779], [5.954, 6.901, 16.626], [7.607, 5.879, 20.636], [9.032, 6.992, 22.814], [3.268, 0.256, 20.567], [8.873, 10.382, 20.555], [1.38, 8.743, 24.826], [10.049, 5.101, 21.218], [2.529, 6.992, 24.403], [3.479, 3.672, 20.686], [6.315, 3.49, 23.006], [9.515, 6.197, 18.804], [4.503, 8.283, 16.144], [9.088, 3.27, 20.764], [1.065, 3.49, 23.006], [6.638, 5.238, 24.827], [0.766, 1.489, 18.623], [7.831, 8.536, 20.361], [4.903, 3.708, 19.095], [2.531, 3.49, 24.4], [2.195, 0.005, 18.627], [4.72, 5.261, 16.839], [1.058, 6.992, 23.013], [3.781, 8.199, 18.944], [1.056, 10.493, 23.013], [9.44, 7.047, 20.682], [2.527, 10.493, 24.403], [9.072, 8.742, 24.769], [7.7, 1.616, 20.885], [6.005, 8.845, 19.444], [3.822, 1.743, 24.775], [3.787, 3.489, 22.818], [8.2, 9.987, 17.051], [6.307, 6.993, 23.015], [1.385, 5.24, 24.826], [10.443, 8.743, 23.299], [5.198, 5.24, 23.302], [2.307, 9.135, 21.123], [6.535, 10.04, 15.599], [10.156, 8.868, 21.194], [9.028, 10.493, 22.812], [7.488, 3.622, 19.425], [7.295, 0.063, 18.922], [6.632, 8.741, 24.829], [9.942, 3.276, 18.887], [1.831, 4.666, 18.623], [1.38, 1.746, 24.828], [4.874, 0.089, 19.35], [2.918, 9.028, 17.351], [3.717, 0.137, 16.113], [3.826, 5.241, 24.771], [9.072, 1.737, 24.772], [4.891, 10.076, 14.942], [4.228, 9.116, 13.496], [9.76, 0.131, 18.629], [6.885, 8.416, 17.596], [4.802, 1.874, 21.126], [0.606, 2.025, 16.754], [0.13, 8.487, 15.083], [8.856, 4.32, 17.638], [10.241, 5.06, 16.807], [2.537, 0.322, 12.292], [10.249, 1.625, 20.985], [0.789, 6.965, 14.968], [5.995, 2.108, 17.531], [1.274, 9.384, 16.106], [10.274, 1.781, 15.224], [3.852, 9.8, 11.806], [5.265, 4.975, 21.162], [1.074, 7.031, 19.874], [4.888, 3.436, 16.891], [1.854, 7.19, 17.334], [6.931, 6.851, 14.965], [2.296, 2.068, 20.148], [6.318, 5.201, 19.694], [0.902, 6.07, 18.322], [5.621, 3.332, 15.193], [4.992, 8.531, 21.185], [9.208, 8.418, 16.256], [5.082, 1.153, 13.997], [0.497, 9.369, 13.478], [7.269, 5.339, 17.643]]}, "structure_after_r2SCAN": {"cell_angstrom": [10.5, 10.5, 30.0], "elements": "Si O O Si Si Si Si O O Si Si O Si O O O O O O Si O O Si O O O O Si O Si O Si O O O O O O Si O O O Si O Si O Si Si O Si O Si Si O O Si O O O O O O O Si O Si O O O O O O O O O Hf Hf Hf O O O Hf O Hf O Hf O Hf Hf Hf O O O Hf O O Hf Hf O O Hf Hf O O O Hf O O Hf O O Hf O O O O O Hf Hf O O Hf O O Hf O O Hf Hf O O O O O O O O O O O Hf O O O Mo O O O O O Mo Mo O O O O O O Ge Ge O O Mo O O O Mo Mo O O O O O O", "tags": "000110000011010101110110011001011111011101001111100011011110010010101010121212222212222122112112112121211122111211212122112212222111211211211122111111111111111111111111111111", "positions_angstrom": [[0.76, 0.581, 5.864], [4.452, 4.374, 8.03], [8.65, 3.185, 6.753], [4.518, 4.75, 11.55], [9.896, 4.717, 10.502], [4.683, 7.5, 6.564], [5.706, 1.906, 5.957], [0.191, 9.733, 6.571], [2.17, 0.05, 5.212], [8.631, 1.666, 6.164], [6.428, 6.94, 10.628], [4.896, 7.53, 10.42], [9.533, 9.768, 7.713], [9.763, 3.168, 14.128], [4.379, 6.017, 5.951], [0.988, 4.781, 10.852], [1.183, 1.844, 6.789], [10.549, 0.749, 11.564], [9.189, 3.672, 11.537], [5.828, 2.783, 13.61], [5.341, 3.475, 5.692], [5.797, 10.162, 9.121], [7.757, 6.601, 13.491], [3.704, 10.429, 7.467], [3.813, 7.754, 7.92], [3.2, 9.269, 10.244], [9.338, 6.211, 10.932], [9.352, 4.511, 7.357], [2.787, 3.875, 6.053], [1.985, 6.012, 11.24], [4.206, 8.718, 5.573], [8.637, 3.605, 13.057], [10.206, 10.105, 9.144], [8.123, 5.038, 13.578], [4.888, 3.611, 12.65], [5.562, 10.544, 11.567], [7.197, 1.58, 5.414], [7.147, 8.509, 10.593], [3.592, 3.353, 9.04], [6.803, 6.963, 12.299], [8.646, 0.603, 7.407], [3.612, 3.996, 10.476], [1.56, 3.396, 7.001], [2.054, 3.38, 8.546], [3.611, 7.807, 9.528], [3.319, 5.726, 12.147], [9.978, 7.385, 11.854], [1.133, 0.429, 12.726], [9.731, 8.816, 11.244], [7.62, 7.162, 7.712], [9.89, 1.242, 5.171], [4.726, 0.668, 8.497], [6.684, 9.999, 10.477], [1.178, 1.403, 14.003], [8.622, 8.436, 7.709], [9.608, 10.288, 10.629], [7.118, 6.602, 9.147], [3.968, 1.777, 9.394], [5.847, 5.321, 10.892], [9.582, 4.357, 8.953], [0.354, 4.46, 6.722], [9.213, 7.417, 13.341], [4.675, 0.869, 5.237], [4.265, 4.461, 6.406], [8.075, 0.356, 10.608], [3.661, 10.243, 5.842], [2.425, 6.755, 9.859], [8.454, 5.859, 7.128], [1.046, 7.061, 12.07], [5.608, 1.663, 7.574], [7.349, 2.595, 13.134], [6.298, 7.531, 6.825], [2.854, 5.636, 20.769], [6.725, 1.977, 24.612], [3.422, 3.003, 16.627], [5.287, 1.976, 23.086], [6.245, 1.956, 19.338], [10.542, 5.472, 23.082], [6.399, 10.725, 22.8], [9.17, 5.47, 24.55], [3.873, 7.232, 22.607], [10.537, 1.976, 23.083], [8.442, 3.355, 16.401], [5.284, 8.978, 23.092], [3.871, 10.729, 22.604], [7.872, 10.725, 24.184], [9.131, 3.716, 22.599], [3.215, 7.655, 20.588], [7.875, 7.224, 24.185], [7.876, 3.721, 24.182], [9.245, 0.67, 15.495], [5.709, 6.904, 18.816], [3.914, 8.981, 24.564], [6.008, 7.082, 16.49], [7.694, 6.082, 20.45], [9.125, 7.226, 22.6], [3.375, 0.451, 20.385], [8.945, 10.576, 20.36], [1.473, 8.976, 24.611], [10.135, 5.324, 21.007], [2.622, 7.226, 24.189], [3.571, 3.902, 20.468], [6.408, 3.724, 22.791], [9.614, 6.423, 18.58], [4.585, 8.463, 16.014], [9.16, 3.488, 20.561], [1.159, 3.724, 22.791], [6.731, 5.472, 24.612], [0.851, 1.667, 18.524], [7.91, 8.739, 20.171], [5.005, 3.926, 18.891], [2.624, 3.724, 24.186], [2.262, 0.186, 18.499], [4.771, 5.461, 16.696], [1.151, 7.226, 22.798], [3.869, 8.421, 18.784], [1.149, 10.727, 22.798], [9.537, 7.256, 20.451], [2.62, 10.727, 24.188], [9.166, 8.976, 24.555], [7.789, 1.836, 20.688], [6.082, 9.065, 19.253], [3.915, 1.976, 24.561], [3.88, 3.722, 22.603], [8.293, 10.127, 16.878], [6.4, 7.227, 22.801], [1.478, 5.473, 24.612], [10.536, 8.977, 23.084], [5.291, 5.473, 23.088], [2.384, 9.343, 20.96], [6.654, 10.168, 15.46], [10.239, 9.085, 20.981], [9.122, 10.727, 22.598], [7.586, 3.83, 19.217], [7.376, 0.262, 18.736], [6.726, 8.975, 24.614], [10.018, 3.493, 18.688], [1.951, 4.834, 18.488], [1.473, 1.979, 24.613], [4.958, 0.311, 19.14], [2.995, 9.236, 17.186], [3.827, 0.314, 16.034], [3.919, 5.475, 24.556], [9.165, 1.971, 24.557], [4.987, 10.217, 14.847], [4.3, 9.256, 13.429], [9.851, 0.309, 18.48], [6.979, 8.576, 17.45], [4.894, 2.1, 20.921], [0.71, 2.182, 16.65], [0.227, 8.59, 14.945], [8.956, 4.538, 17.473], [10.387, 5.233, 16.65], [2.653, 0.46, 12.19], [10.342, 1.854, 20.759], [0.932, 7.084, 14.871], [6.068, 2.305, 17.346], [1.34, 9.512, 15.992], [10.43, 1.9, 15.112], [3.943, 9.904, 11.715], [5.358, 5.179, 20.954], [1.17, 7.223, 19.649], [4.965, 3.644, 16.707], [2.058, 7.309, 17.169], [7.053, 6.996, 14.893], [2.398, 2.27, 19.984], [6.418, 5.415, 19.485], [1.026, 6.227, 18.101], [5.744, 3.563, 15.042], [5.069, 8.78, 20.992], [9.308, 8.542, 16.121], [5.176, 1.302, 13.935], [0.658, 9.479, 13.375], [7.325, 5.548, 17.53]]}, "run_times": ["melt and quench of 2 cells with the learned potential PET-MAD, 64 runs (174 atoms): 3,781 to 7,024 s each on 4 vCPUs (AMD EPYC, Intel Xeon).", "r²SCAN relaxation, 128 runs (174 atoms): 132 to 1,080 s each on 16 vCPUs (AMD EPYC, Intel Xeon).", "HSE06 single point, 3 runs (174 atoms): 662 to 1,084 s each on 16 vCPUs (AMD EPYC, Intel Xeon)."]}